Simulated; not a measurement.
{"formula": "Mg2C3", "space_group": "C2/m", "property": "point defect", "of": {"defect": "Mg vacancy"}, "method": {"name": "HSE06 supercell at one k-point, with the atoms held where r²SCAN left them after a search in PBEsol, and corrected for its size", "program": "VASP 6.6.1, with our DFT code for the band gap and the permittivities, and pydefect 0.10.1 for the correction", "known_error": "This sort of defect wasn't checked systematically, but donors' levels deeper than 0.1 eV were 0.3 eV from measured ones on average, and anion vacancies' 0.5 eV."}, "notes": ["Charges from +2 to −2 were calculated, in a supercell of 80 atoms whose images lie 9.6 Å apart. There, at one mean-value k-point, away from Γ, VASP relaxed ten defect structures with PBEsol, and then, with r²SCAN, the best at each charge that the defect held. A relaxation stops, often at its first step in the second functional, once it is predicted to gain under 4 meV more in the first or 8 meV in the second, and that gain is counted. One that runs out of steps may have up to 50 meV left. The size correction (after Kumagai and Oba) uses a static permittivity of 13 to 20 by axis.", "The remaining notes are on the crystal's structure and ground state.", "The gap in r²SCAN is typically 20 to 30% too narrow, by our tests."], "caution": "Some of these results are doubtful; see the notes after them.", "structure": {"cell": {"a": 4.773, "b": 4.678, "c": 5.012, "beta": 104.31}, "sites": [["Mg", "4i", 0.3083, 0, 0.6984], ["C", "2a", 0, 0, 0], ["C", "4i", 0.1957, 0, 0.2386]], "relaxed_in": "r²SCAN", "starting_structure": "a calculated one from the Materials Cloud three-dimensional crystals database, as copied in the data set Massive Atomic Diversity"}, "values": {"host_band_gap_eV": 2.3, "stable_charges": null, "transition_levels": [{"charges": "0/-2", "above_valence_band_eV": null, "below_conduction_band_eV": null}]}, "ground_state": {"method": "r²SCAN", "program": "our DFT code", "energy_above_hull_meV_per_atom": 112, "magnetic_order": "none"}, "notes_on_the_results": {"notes": ["VASP then ran HSE06 on two of the defect's structures and on the perfect cell, with the atoms held. Those are the states that were stable in r²SCAN or might become so, and the hybrid hasn't tested any other charge. The valence-band top is the perfect cell's highest level, moved by r²SCAN's step from its k-point to the true top, and the gap of 2.3 eV is HSE06's by our DFT code.", "As the Fermi level rises through the gap, the defect's charge seems to go from 0 to −2. (0/−2) isn't settled: at a charge of −1, its hole might trap itself in so polar a crystal, and no distortion that would trap it was calculated. The charge of 0 may not be stable at all, since the state at a charge of −1 may lie lower. No positive state was found to be stable in the gap.", "Counting from the valence-band top, the study from r²SCAN's energies, in the same gap, has (0/−1) not settled; (−1/−2) not settled. Not all of that study's levels are settled.", "At a charge of 0, its 6 nearest C (at first 2.23 to 2.50 Å away) move by up to 0.2 Å outwards. At a charge of −2, its 6 nearest C (at first 2.23 to 2.50 Å away) move by up to 0.2 Å outwards.", "At a charge of 0 a carrier has a wide orbital, which in so small a cell gains up to 0.15 eV too much by exchange with itself, so it may be bound that much less.", "These further numbers aren't settled. By HSE06's own states, at 0 and −2, (0/−2) lies 0.29 eV above the valence-band top. The energy of so spread a hole depends on the cell. At its one k-point, the perfect crystal's highest filled level lies 0.24 eV below the valence-band top, and the hole gains up to 0.15 eV by exchange with itself.", "The remaining notes are on the crystal's structure and ground state.", "Another structure of this formula, one from the Materials Project in space group Pnnm, lies 53 meV per atom below the crystal."]}, "run_times": {"this_property": ["Our DFT code, r²SCAN single point (5 atoms, 192 k-points): 5 s on 4 vCPUs (AMD EPYC).", "Our DFT code, HSE06 single point with band energies (5 atoms, 192 k-points, bands at 5 k-points): 20 s on 16 vCPUs (AMD EPYC).", "Our DFT code, r²SCAN single point with band energies (5 atoms, 405 k-points, bands at 4 k-points): 7 s on 4 vCPUs (AMD EPYC).", "Our DFT code, r²SCAN DFPT Γ-point phonons, permittivity and Born charges with their ground state (5 atoms, 288 k-points, further k-points of its own for the field's response): 14 s on 16 vCPUs (AMD EPYC).", "pydefect, finite-size charge corrections, 11 runs: 2 to 3 s each on 4 vCPUs (AMD EPYC), summing to 32 s.", "Its runs, timed or not, include those on the perfect crystal, and the semilocal search for the defect's structures."]}}